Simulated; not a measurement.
{"material": "amorphous SiO₂/largely crystalline HfO₂ with an oxide layer of 50% Sm and 50% V", "family": "dipole layers between amorphous silica and largely crystalline hafnia", "design": {"dopant": "Sm", "codopant": "V", "share": 50}, "added_cations_1e14_per_cm2": {"Sm": 3.63, "V": 3.63}, "method": "Learned potentials made this structure. NEP89 quenched the two films, and PET-MAD relaxed them, and then, with every mass set to 25 u, melted the middle of the stack at 5000 K, held it at 3200 K for 4.5 ps, cooled it to 1400 K in 9 ps and then to 100 K, and relaxed it. r²SCAN in our DFT code at 500 eV (PAW, Γ point, dipole correction) then relaxed it for up to 12 steps, towards 0.12 eV/Å. Atoms tagged 0 stayed where the potentials put them, and those tagged 2 moved as one body. The undoped stacks' and crystalline oxides' values were calculated beforehand in our DFT code, with the same PAW files. A threshold shift is the vacuum step of a blank, which is the same stack with a layer of HfO₂, less this stack's. The learned potential is poor for open 4f shells, so it melted Y in place of Sm, and only the DFT relaxation tells the two apart. There Sm is trivalent, with its 4f electrons held in the core, so their levels are left out of the gap.", "check_against_measurements": "This method missed its check: for six elements, differences between mean shifts were 0.32 V off, where 0.25 was allowed and predicting no change gives 0.44. That supports a large change's direction, and not its size. The other quantities are unchecked. No measured shift was compared for Sm. No measured shift was compared for V.", "limits": "There is no silicon channel, gate metal or fixed charge, and the layer was put at the interface by hand. The potentials have no explicit long-range electrostatics. PET-MAD's energies favour large dipoles more than r²SCAN's do, so it probably exaggerates differences between layers. The slab's free faces can set its gap. The melt's height is fixed by an assumed volume for each oxide, which the added thickness mostly repeats.", "note": "This is one small glass. Its step scatters from glass to glass by 0.6 to 1.2 V, depending on the layer, so only the mean of many is a prediction. A state's shares are as our DFT code divides it among the atoms, and another division would give other shares.", "caution": "Some of these results are doubtful; see the notes after them.", "zero_of_the_shifts": "The blank only adds HfO₂ to HfO₂, which should shift nothing, yet its vacuum step lies 0.26 ± 0.05 V from that of the stack with no layer, for an unknown cause. So the zero of these shifts is unsure by about that much, and those from the blank were mostly more negative than the measured ones. This layer's mean shift is negative from the blank and positive from the stack with no layer, so the calculation doesn't show which way it moves a threshold.", "threshold_shift_of_all_cells_V": {"mean": -0.241, "standard_error": 0.066, "cells": 127, "mean_from_the_stack_with_no_layer": 0.026}, "r2SCAN": {"vacuum_step_hafnia_less_silica_eV": -1.75, "slab_gap_eV": 1.6, "highest_filled_state_shares": {"O": 0.96, "Si": 0.04, "Hf": 0.0, "V": 0.0, "Sm": 0.01}, "lowest_empty_state_shares": {"O": 0.24, "Si": 0.0, "Hf": 0.03, "V": 0.72, "Sm": 0.01}, "threshold_shift_V": 0.461, "largest_force_left_eV_per_angstrom": 0.1, "dopants": {"Sm": {"effective_coordination_number": 5.42, "oxygen_bond_angstrom": 2.332, "share_of_its_oxygens_on_Si": 0.21, "share_of_its_oxygens_on_Hf": 0.58}, "V": {"effective_coordination_number": 4.03, "oxygen_bond_angstrom": 1.728, "share_of_its_oxygens_on_Si": 0.12, "share_of_its_oxygens_on_Hf": 0.59}}, "Si_O_Si_bridges": 45, "oxygens_on_one_Si": 6, "O_O_bonds": 0}, "structure_from_the_learned_potentials": {"cell_angstrom": [10.5, 10.5, 30.0], "elements": "O O O Si O Si Si Si Si O O O Si O O Si O O Si O Si O O Si O Si O Si O Si O O O O O Si O O Si O Si O O O O O O Si O O O O O O O Si O Si Si Si Si O Si O O O O O Si O O O O Hf O Hf Hf O O O O O O O O O Hf Hf O O O Hf O Hf O O O O Hf O Hf O O O Hf O Hf Hf O O O O Hf Hf Hf O Hf Hf O Hf O O O Hf Hf Hf O O O Hf O Hf O O O O O O O O Hf O O O O O O O V O O O O O Sm V O O O Sm V O Sm O O Sm V O", "tags": "101001111001011111000011000010001111110101010010000100011110101101010100221221221222211121211122222122112111212212211112111122121221112121111222111111111111111111111111", "positions_angstrom": [[3.054, 5.338, 10.192], [8.64, 5.703, 7.69], [1.784, 9.707, 9.284], [5.654, 4.928, 6.88], [6.681, 10.021, 8.989], [6.032, 0.987, 9.27], [0.927, 4.207, 12.065], [2.887, 6.33, 11.482], [1.685, 4.853, 9.386], [6.353, 4.644, 8.326], [8.553, 8.902, 7.571], [1.563, 2.741, 12.361], [1.719, 0.686, 8.671], [7.974, 0.716, 12.189], [10.07, 6.876, 11.021], [9.236, 10.31, 11.702], [4.7, 0.868, 10.184], [0.117, 0.654, 11.876], [2.967, 1.622, 6.102], [2.766, 3.223, 5.79], [8.082, 9.222, 9.069], [2.188, 3.916, 8.159], [7.829, 7.718, 9.814], [1.512, 1.337, 11.512], [8.873, 7.211, 5.542], [7.969, 4.474, 8.536], [9.904, 9.843, 5.53], [2.728, 4.519, 6.744], [7.964, 3.325, 11.998], [0.227, 0.651, 6.072], [0.451, 7.987, 6.912], [4.494, 1.259, 5.608], [7.997, 6.085, 12.19], [9.081, 10.01, 10.077], [8.371, 4.982, 9.996], [2.671, 8.398, 9.501], [1.564, 1.68, 9.92], [5.016, 9.535, 12.278], [8.563, 2.838, 6.149], [2.771, 0.322, 11.803], [8.208, 5.837, 6.119], [6.91, 1.975, 10.196], [2.876, 1.287, 7.696], [5.755, 2.103, 12.793], [8.455, 3.114, 7.762], [5.592, 3.574, 6.014], [1.902, 5.484, 12.487], [9.53, 8.482, 6.358], [0.432, 0.506, 7.687], [6.58, 5.996, 6.072], [1.726, 0.815, 5.409], [2.126, 7.61, 10.827], [4.114, 5.325, 7.006], [0.811, 6.047, 8.698], [7.326, 1.817, 5.733], [8.589, 6.503, 10.627], [3.622, 8.631, 14.219], [4.112, 10.192, 11.101], [4.748, 8.183, 13.133], [1.43, 6.865, 7.446], [7.067, 2.006, 11.837], [1.761, 5.754, 6.295], [8.387, 4.606, 12.83], [0.702, 4.189, 10.461], [8.563, 4.352, 5.463], [4.196, 6.892, 12.27], [5.712, 1.647, 7.847], [4.083, 8.958, 10.016], [5.797, 2.002, 6.276], [2.763, 8.231, 16.87], [2.737, 7.598, 8.076], [9.898, 2.016, 5.767], [8.208, 3.052, 22.777], [9.682, 10.051, 24.162], [3.198, 2.886, 14.731], [9.683, 3.051, 24.162], [1.844, 8.301, 23.059], [4.396, 3.625, 18.522], [0.477, 4.799, 24.529], [2.957, 6.551, 22.774], [4.566, 9.733, 18.552], [5.678, 6.553, 22.58], [8.536, 1.302, 24.59], [3.285, 4.801, 24.588], [8.206, 6.554, 22.778], [4.123, 4.845, 20.731], [5.375, 3.189, 20.413], [4.702, 5.088, 16.832], [0.477, 8.302, 24.532], [6.296, 6.346, 16.266], [5.677, 10.051, 22.581], [0.69, 10.05, 20.427], [9.906, 1.048, 19.961], [0.365, 6.751, 20.445], [0.431, 3.05, 22.574], [5.726, 1.301, 24.537], [2.96, 3.051, 22.774], [8.537, 8.303, 24.591], [4.431, 3.05, 24.164], [1.237, 7.322, 14.714], [7.095, 1.302, 23.066], [3.284, 1.302, 24.587], [0.292, 3.403, 15.442], [4.198, 6.358, 18.56], [7.096, 4.802, 23.064], [1.946, 9.999, 18.902], [3.078, 8.282, 18.909], [8.121, 1.676, 19.396], [0.428, 10.05, 22.575], [9.145, 6.084, 19.647], [0.429, 6.552, 22.575], [8.538, 4.804, 24.589], [5.552, 10.038, 20.335], [7.093, 8.303, 23.067], [1.846, 4.8, 23.059], [1.673, 1.27, 21.036], [5.175, 2.208, 14.742], [2.729, 4.79, 19.152], [6.87, 8.241, 20.793], [4.428, 10.051, 24.165], [1.302, 4.826, 20.841], [8.607, 7.099, 14.982], [6.767, 6.19, 18.868], [5.437, 6.466, 20.453], [1.845, 1.302, 23.058], [9.682, 6.552, 24.162], [6.899, 1.341, 20.965], [5.726, 4.8, 24.534], [1.815, 2.994, 19.061], [4.429, 6.55, 24.164], [5.681, 3.05, 22.58], [6.685, 0.303, 16.797], [9.176, 3.489, 19.839], [7.13, 10.273, 18.93], [3.284, 8.301, 24.586], [9.875, 8.564, 19.874], [0.477, 1.302, 24.53], [4.509, 1.345, 20.188], [8.211, 1.511, 17.403], [4.357, 8.225, 20.534], [0.494, 2.855, 20.478], [2.956, 10.052, 22.775], [8.205, 10.052, 22.778], [5.725, 8.301, 24.539], [1.659, 6.6, 18.952], [5.698, 3.723, 15.828], [1.887, 1.733, 16.706], [6.129, 7.861, 13.922], [7.98, 4.818, 19.057], [2.612, 4.474, 16.967], [7.25, 8.866, 16.568], [4.846, 1.029, 16.466], [9.317, 9.06, 12.672], [1.708, 8.283, 20.942], [7.997, 8.103, 18.934], [7.077, 7.52, 15.369], [3.74, 6.142, 15.375], [10.062, 4.623, 12.846], [6.768, 4.822, 20.965], [8.553, 3.119, 15.794], [2.767, 7.546, 15.33], [8.435, 4.634, 17.489], [10.097, 7.207, 13.145], [7.061, 1.362, 15.154], [6.853, 3.264, 19.011], [3.356, 1.22, 18.265], [1.921, 3.166, 15.89], [7.921, 4.461, 14.329]]}, "structure_after_r2SCAN": {"cell_angstrom": [10.5, 10.5, 30.0], "elements": "O O O Si O Si Si Si Si O O O Si O O Si O O Si O Si O O Si O Si O Si O Si O O O O O Si O O Si O Si O O O O O O Si O O O O O O O Si O Si Si Si Si O Si O O O O O Si O O O O Hf O Hf Hf O O O O O O O O O Hf Hf O O O Hf O Hf O O O O Hf O Hf O O O Hf O Hf Hf O O O O Hf Hf Hf O Hf Hf O Hf O O O Hf Hf Hf O O O Hf O Hf O O O O O O O O Hf O O O O O O O V O O O O O Sm V O O O Sm V O Sm O O Sm V O", "tags": "101001111001011111000011000010001111110101010010000100011110101101010100221221221222211121211122222122112111212212211112111122121221112121111222111111111111111111111111", "positions_angstrom": [[3.084, 5.336, 10.147], [8.64, 5.703, 7.69], [1.793, 9.708, 9.296], [5.654, 4.928, 6.88], [6.681, 10.021, 8.989], [6.05, 0.996, 9.268], [1.004, 4.181, 12.065], [2.963, 6.308, 11.443], [1.695, 4.856, 9.374], [6.353, 4.644, 8.326], [8.553, 8.902, 7.571], [1.645, 2.72, 12.364], [1.719, 0.686, 8.671], [7.999, 0.659, 12.144], [10.107, 6.854, 10.944], [9.285, 10.285, 11.677], [4.743, 0.866, 10.222], [0.14, 0.675, 11.869], [2.967, 1.622, 6.102], [2.766, 3.223, 5.79], [8.082, 9.222, 9.069], [2.188, 3.916, 8.159], [7.832, 7.723, 9.831], [1.554, 1.316, 11.51], [8.873, 7.211, 5.542], [7.969, 4.474, 8.536], [9.904, 9.843, 5.53], [2.728, 4.519, 6.744], [8.146, 3.26, 11.958], [0.227, 0.651, 6.072], [0.451, 7.987, 6.912], [4.494, 1.259, 5.608], [8.074, 6.041, 12.185], [9.117, 9.99, 10.058], [8.369, 4.977, 9.992], [2.689, 8.401, 9.495], [1.598, 1.674, 9.927], [5.042, 9.486, 12.279], [8.563, 2.838, 6.149], [2.798, 0.282, 11.806], [8.208, 5.837, 6.119], [6.95, 1.988, 10.17], [2.876, 1.287, 7.696], [5.886, 2.129, 12.786], [8.455, 3.114, 7.762], [5.592, 3.574, 6.014], [1.981, 5.468, 12.464], [9.53, 8.482, 6.358], [0.432, 0.506, 7.687], [6.58, 5.996, 6.072], [1.726, 0.815, 5.409], [2.181, 7.608, 10.845], [4.114, 5.325, 7.006], [0.811, 6.047, 8.698], [7.326, 1.817, 5.733], [8.606, 6.495, 10.613], [3.706, 8.458, 14.225], [4.148, 10.168, 11.102], [4.831, 8.105, 13.107], [1.43, 6.865, 7.446], [7.167, 1.996, 11.8], [1.761, 5.754, 6.295], [8.474, 4.565, 12.807], [0.746, 4.178, 10.472], [8.563, 4.352, 5.463], [4.297, 6.833, 12.21], [5.712, 1.647, 7.847], [4.109, 8.96, 9.992], [5.797, 2.002, 6.276], [2.963, 8.033, 16.921], [2.737, 7.598, 8.076], [9.898, 2.016, 5.767], [8.326, 2.787, 22.79], [9.8, 9.786, 24.175], [3.417, 2.783, 14.702], [9.802, 2.786, 24.175], [1.963, 8.036, 23.072], [4.541, 3.396, 18.563], [0.596, 4.534, 24.543], [3.076, 6.286, 22.787], [4.671, 9.464, 18.611], [5.797, 6.288, 22.594], [8.655, 1.037, 24.604], [3.404, 4.536, 24.602], [8.324, 6.289, 22.791], [4.246, 4.595, 20.764], [5.504, 2.94, 20.428], [4.905, 4.932, 16.899], [0.595, 8.037, 24.546], [6.466, 6.228, 16.267], [5.796, 9.786, 22.594], [0.796, 9.79, 20.438], [10.037, 0.786, 19.953], [0.476, 6.488, 20.461], [0.55, 2.785, 22.587], [5.844, 1.036, 24.55], [3.078, 2.786, 22.787], [8.656, 8.038, 24.604], [4.55, 2.785, 24.177], [1.396, 7.084, 14.853], [7.213, 1.037, 23.079], [3.403, 1.037, 24.6], [0.548, 3.371, 15.325], [4.323, 6.143, 18.622], [7.215, 4.537, 23.077], [2.027, 9.721, 18.906], [3.192, 8.031, 18.978], [8.25, 1.408, 19.385], [0.547, 9.785, 22.588], [9.247, 5.814, 19.7], [0.548, 6.287, 22.588], [8.656, 4.539, 24.603], [5.687, 9.788, 20.343], [7.211, 8.038, 23.08], [1.965, 4.534, 23.072], [1.797, 1.009, 21.041], [5.377, 2.119, 14.745], [2.853, 4.542, 19.174], [6.992, 7.986, 20.76], [4.547, 9.786, 24.178], [1.432, 4.561, 20.861], [8.745, 6.948, 14.915], [6.848, 5.864, 18.849], [5.557, 6.218, 20.477], [1.964, 1.037, 23.071], [9.8, 6.287, 24.175], [7.052, 1.052, 20.976], [5.845, 4.536, 24.548], [1.908, 2.767, 19.042], [4.548, 6.285, 24.178], [5.799, 2.785, 22.593], [6.884, 0.151, 16.718], [9.296, 3.21, 19.865], [7.218, 10.065, 18.871], [3.402, 8.036, 24.6], [10.0, 8.286, 19.887], [0.595, 1.037, 24.543], [4.65, 1.102, 20.231], [8.399, 1.317, 17.384], [4.472, 7.969, 20.601], [0.618, 2.591, 20.488], [3.075, 9.786, 22.788], [8.324, 9.787, 22.791], [5.843, 8.036, 24.553], [1.77, 6.337, 18.97], [5.913, 3.562, 15.922], [1.998, 1.59, 16.603], [6.224, 7.764, 13.874], [8.114, 4.536, 19.094], [2.809, 4.285, 16.994], [7.405, 8.725, 16.441], [5.039, 0.852, 16.42], [9.403, 9.056, 12.669], [1.827, 8.021, 20.955], [8.118, 7.835, 18.81], [7.209, 7.364, 15.286], [3.928, 5.948, 15.423], [10.152, 4.601, 12.861], [6.906, 4.564, 20.981], [8.792, 2.968, 15.718], [2.942, 7.346, 15.386], [8.624, 4.402, 17.537], [10.305, 7.174, 13.114], [7.243, 1.216, 15.088], [6.983, 2.992, 19.017], [3.466, 0.981, 18.235], [2.132, 3.048, 15.844], [7.96, 4.369, 14.289]]}, "notes_on_the_results": {"known_limit": "Where our DFT code holds a lanthanide's 4f shell in the core, it uses pslibrary's PAW files with an added f projector. That projector was set by agreement with VASP, so a repeat in VASP isn't wholly independent. "}, "run_times": ["melt and quench of 2 cells with the learned potential PET-MAD, 64 runs (168 atoms): 2,203 to 5,305 s each on 4 vCPUs (AMD EPYC, Intel Xeon).", "r²SCAN relaxation in our DFT code, 128 runs (168 atoms): 153 to 782 s each on 16 vCPUs (AMD EPYC, Intel Xeon).", "HSE06 single point in our DFT code, 4 runs (168 atoms): 536 to 917 s each on 16 vCPUs (AMD EPYC)."]}